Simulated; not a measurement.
{"what": "The passage of one W atom through monolayer 1T-TiS₂ with one S vacancy in the upper face.", "series": ["Metals through monolayer 1T-TiS₂ with one S vacancy in the upper face (the metal changes)", "W through openings in monolayer 1T-TiS₂ (the opening changes)", "W through sheets with one chalcogen vacancy in the upper face (the sheet changes)"], "method": "Plane-wave PAW DFT in our DFT code, with a smooth cutoff about 360 eV, Gaussian smearing of 0.05 eV, a dipole correction and a search for lower electronic states at each minimum and top. Structures, and every value that names no other method, are from r²SCAN+rVV10 on a shifted 2×2 k-mesh, at its own lattice constant. The values of HSE06+rVV10, rev-vdW-DF2, RPBE are single points at those structures, and not their own minima or saddles. HSE06's rVV10 has our DFT code's own fitted damping. RPBE has no dispersion. Each value under energies includes the change that r²SCAN+rVV10 gave on a shifted 4×4 k-mesh. The periodic cell is neutral, with one guest, and the sheet free-standing, with no substrate, metal film or field. Energies are static, with no zero-point or thermal terms, and with collinear spin and no spin–orbit coupling.", "search": "The learned potential PET-MAD-S 1.6 proposed the structures: it dropped the atom on up to ten spots of each face (or of one, where they're alike) and put it at 16 random places in the sheet, all within 2.6 Å of the defect's middle, and relaxed 15 ways through, of which 3 had their minima relaxed in DFT. The minima and tops given here were then relaxed in r²SCAN+rVV10, with every atom free and the cell fixed, the tops by a climbing elastic band. The atom was also dropped into the widest channel in r²SCAN+rVV10 itself. The path is the lowest over all those hops, which may be joined through copies by symmetry. Hops that looked far lower than the highest weren't climbed. No search was made for a path on which one of the sheet's atoms goes on in the guest's place, so a lower route may exist.", "lab_check": "The barriers are unchecked, as we found no measured one for a metal's passage through a known opening. Against related measurements, mostly on supported sheets or bulk crystals, r²SCAN+rVV10 missed two of our marks. Taking a top under the free atom's energy plus 0.3 eV as passable, it gave 4 of 5 reported outcomes (3 of them inferred with DFT's help), but not the only one that was blocked, Au at bilayer silica. For K on graphene it gave a binding 46% (0.46 eV) stronger, and a height just over 7% lower, than those on graphite, against marks of 25% and 7%. It met our marks on 6 bond lengths in graphene's holes (1.2% off on average; 4 are EXAFS fits of N-doped carbon powders) and on adatoms' sites and magnetism (5 of 6 right, but not Co's site).", "known_errors": "The search can miss a lower path or minimum. A second one, with other random starts and twice the effort, moved 5 of 58 random cases' barriers by over 0.1 eV: one down by 0.4 eV (53%), and four up by 8 to 14%. Another learned potential led DFT to a barrier over 0.1 eV lower in 2 of 27 (by 4 to 5%), and to such a deeper minimum in 1 of 28 (by 7% of its binding). Cells about twice as large moved 10 barriers by 0.05 eV on average (1.5% of their mean, but 45% of the smallest), and their binding energies by up to 7%, though the cases that depend most on the k-mesh weren't among them. In 4 cases VASP, on the same structures, differed by up to 0.02 eV in the barrier (at most 8%) and up to 0.13 eV in the binding energy (29% of that one).", "definitions": "A minimum counts if the guest has pulled none of the sheet's atoms from its place and lies within 3.4 Å of the defect's axis, or else only where no other was found. A landing is the lowest such one that an atom dropped from that side relaxed into, which can lie within the sheet, or at which the proposed paths stopped at over 1.9 Å from the middle on that side, if the way from there has the same top. A barrier is the path's top over that landing, so it leaves out the energy to get away again afterwards. The binding energy is the free atom's and the empty sheet's, less that of the deepest minimum that counts, which needn't lie on the path. A height is over the sheet's middle plane, as that lies about the atom. The solid metal is bcc W.", "doubts": ["Some of these results are doubtful; see the notes after them."], "empty_sheet": {"cell": "Ti16S31", "unstrained_lattice_constant_A": 3.411, "faces_are_alike": false, "widest_straight_channel_radius_to_the_nuclei_A": 1.9, "cell_moment_muB": {"r²SCAN+rVV10": 1.98, "HSE06+rVV10": 2.0, "rev-vdW-DF2": 1.12, "RPBE": 1.4}, "work_function_of_the_upper_face_eV": 5.68, "about": "This is the lowest form that was found from starts near the plain cut. One whose atoms have hopped to other sites could be lower.", "largest_move_as_the_opening_relaxed_A": 0.4}, "free_atom_moment_muB": {"r²SCAN+rVV10": 6.0, "HSE06+rVV10": 6.0, "rev-vdW-DF2": 6.0, "RPBE": 6.0}, "outcome": "A trap lies on the path, out of which the atom has to climb about 1.6 eV in r²SCAN+rVV10, more than the barrier from above. In r²SCAN+rVV10 the cell's moment is 2 μB at the upper landing and 4 at the top, so the barrier assumes that the spin changes freely on the way. In its deepest minimum the guest has taken the site of one Ti, which it has pushed 2.2 Å away. That minimum still counts, as that atom keeps at least half of its bonds.", "energies": {"barrier_from_above_eV": {"r²SCAN+rVV10": 0.6, "HSE06+rVV10": 0.42, "rev-vdW-DF2": 0.64, "RPBE": 0.8}, "barrier_from_below_eV": {"r²SCAN+rVV10": 1.11, "HSE06+rVV10": 0.79, "rev-vdW-DF2": 1.13, "RPBE": 1.13}, "binding_energy_eV": {"r²SCAN+rVV10": 6.24, "HSE06+rVV10": 6.15, "rev-vdW-DF2": 7.11, "RPBE": 6.03}, "top_over_the_free_atom_eV": {"r²SCAN+rVV10": -4.1, "HSE06+rVV10": -4.03, "rev-vdW-DF2": -4.81, "RPBE": -3.73}, "top_over_the_deepest_minimum_eV": {"r²SCAN+rVV10": 2.14, "HSE06+rVV10": 2.12, "rev-vdW-DF2": 2.3, "RPBE": 2.3}, "deepest_minimum_over_the_solid_metal_eV": {"r²SCAN+rVV10": 2.12}, "top_over_the_solid_metal_eV": {"r²SCAN+rVV10": 4.26}, "deepest_minimum_over_an_adatom_on_the_perfect_sheet_eV": {"r²SCAN+rVV10": -0.82, "HSE06+rVV10": -0.87, "rev-vdW-DF2": -0.98, "RPBE": -0.97}, "top_over_an_adatom_on_the_perfect_sheet_eV": {"r²SCAN+rVV10": 1.31, "HSE06+rVV10": 1.25, "rev-vdW-DF2": 1.32, "RPBE": 1.32}}, "agreement": {"barrier_from_above": "The 4 functionals span 0.38 eV (63% of r²SCAN+rVV10's value), and agree on the sign.", "binding_energy": "The 4 functionals span 1.08 eV (17% of r²SCAN+rVV10's value), and agree on the sign.", "top_over_the_free_atom": "The 4 functionals span 1.08 eV (26% of r²SCAN+rVV10's value), and agree on the sign."}, "landing_from_above": {"height_A": 1.72, "nearest_neighbours_A": {"S": [2.2, 2.3, 2.42], "Ti": [2.49, 2.72]}, "guest_hirshfeld_moment_muB": 0.02, "guest_bader_charge_e": 0.75, "sheet_bonds_opened": ["S–Ti from 2.42 to 3.64 Å", "S–Ti from 2.37 to 3.81 Å"], "largest_move_of_a_sheet_atom_A": 1.07, "cell_moment_muB": {"r²SCAN+rVV10": 1.98, "HSE06+rVV10": 2.0, "rev-vdW-DF2": 1.59, "RPBE": 1.78}, "work_function_of_the_upper_face_eV": 5.34}, "landing_from_below": {"height_A": -1.76, "nearest_neighbours_A": {"S": [2.25, 2.25, 2.25], "Ti": [2.71, 2.71, 2.71]}, "guest_hirshfeld_moment_muB": 0.02, "guest_bader_charge_e": 0.65, "largest_move_of_a_sheet_atom_A": 0.45, "cell_moment_muB": {"r²SCAN+rVV10": 1.34, "HSE06+rVV10": 2.0, "rev-vdW-DF2": 0.0, "RPBE": 0.48}, "about_the_moments": "On the finer k-mesh r²SCAN+rVV10 gives the cell 1.67 μB, so these moments, and the splitting of any levels, come partly from the coarser one.", "work_function_of_the_upper_face_eV": 5.63}, "deepest_minimum": {"height_A": -0.05, "nearest_neighbours_A": {"S": [2.31, 2.37, 2.41, 2.49, 2.55, 2.62], "Ti": [2.69, 2.99, 3.08, 3.23]}, "guest_hirshfeld_moment_muB": 0.53, "guest_bader_charge_e": 1.42, "sheet_bonds_opened": ["S–Ti from 2.45 to 3.58 Å", "S–Ti from 2.38 to 4.63 Å", "S–Ti from 2.40 to 4.12 Å", "S–Ti from 2.42 to 4.32 Å"], "sheet_bonds_made": ["S–Ti from 3.96 to 2.31 Å"], "largest_move_of_a_sheet_atom_A": 3.18, "cell_moment_muB": {"r²SCAN+rVV10": 0.0, "HSE06+rVV10": 2.0, "rev-vdW-DF2": 0.05, "RPBE": 0.0}, "about_the_moments": "On so coarse a k-mesh a hybrid can give a sheet with little or no gap a false moment.", "work_function_of_the_upper_face_eV": 5.56}, "top_of_the_path": {"height_A": -1.06, "nearest_neighbours_A": {"S": [2.17, 2.34, 2.4], "Ti": [2.63, 2.68, 3.35, 3.36]}, "guest_hirshfeld_moment_muB": 0.62, "guest_bader_charge_e": 0.88, "sheet_bonds_opened": ["S–Ti from 2.39 to 3.96 Å", "S–Ti from 2.40 to 3.62 Å"], "largest_move_of_a_sheet_atom_A": 1.25, "cell_moment_muB": {"r²SCAN+rVV10": 3.99, "HSE06+rVV10": 4.0, "rev-vdW-DF2": 0.44, "RPBE": 3.66}, "work_function_of_the_upper_face_eV": 5.6, "energy_of_bending_the_sheet_alone_eV": 3.86}, "path": {"about": "From above to below, in r²SCAN+rVV10, without the finer mesh. Energies count from the landing from above, and the images' include the smearing's entropy.", "steps": [{"minimum_eV": 0.0, "height_A": 1.72, "nearest_neighbours_A": {"S": [2.2, 2.3, 2.42], "Ti": [2.49, 2.72]}}, {"hop": "climbed", "top_eV": 0.12, "images_height_A": [1.72, 1.66, 1.5, 1.33, 1.19, 1.16, 1.14, 1.15], "images_eV": [0.0, 0.03, 0.12, -0.12, -0.54, -0.63, -0.66, -0.67], "images_cell_moment_muB": [1.9, 1.9, 1.9, 2.0, 2.0, 2.0, 2.0, 2.0]}, {"minimum_eV": -0.67, "height_A": 1.15, "nearest_neighbours_A": {"S": [2.27, 2.37, 2.41, 2.56], "Ti": [2.58, 2.73, 3.12]}}, {"hop": "climbed", "top_eV": 0.08, "images_height_A": [1.15, 1.11, 0.96, 0.79, 1.02, 1.16, 1.16], "images_eV": [-0.67, -0.32, 0.09, -0.13, -0.32, -0.9, -0.97], "images_cell_moment_muB": [2.0, 2.0, 2.0, 4.0, 4.0, 4.0, 6.0]}, {"minimum_eV": -0.98, "height_A": 1.16, "nearest_neighbours_A": {"S": [2.24, 2.27, 2.33, 2.35], "Ti": [2.53, 3.01, 3.1]}}, {"hop": "climbed", "top_eV": 0.54, "images_height_A": [1.17, 1.17, 1.26, 1.29, 1.16, 0.9, 0.33, -0.01, -0.19], "images_eV": [-0.98, -0.91, -0.37, -0.24, 0.41, 0.54, 0.12, 0.12, 0.05], "images_cell_moment_muB": [2.0, 2.0, 4.0, 2.0, 2.0, 2.0, 1.2, 1.7, 2.0]}, {"minimum_eV": 0.04, "height_A": -0.19, "nearest_neighbours_A": {"S": [2.17, 2.42, 2.48, 2.49, 2.51], "Ti": [2.68, 2.78, 2.79]}}, {"hop": "climbed", "top_eV": 0.6, "images_height_A": [-0.19, -0.24, -0.53, -0.9, -0.86, -1.06, -1.42, -1.63, -1.76], "images_eV": [0.05, 0.07, 0.17, -0.18, -0.14, 0.61, -0.14, -0.34, -0.51], "images_cell_moment_muB": [2.0, 2.0, 0.0, 2.0, 2.0, 2.0, 1.8, 1.1, 1.3], "its_dips_relaxed": [{"minimum_eV": -0.61, "height_A": -1.9, "nearest_neighbours_A": {"S": [2.11, 2.27, 2.32, 2.35], "Ti": [2.83, 2.96, 3.1]}}]}, {"minimum_eV": -0.51, "height_A": -1.76, "nearest_neighbours_A": {"S": [2.25, 2.25, 2.25], "Ti": [2.71, 2.71, 2.71]}}], "crosses_this_far_from_the_axis_A": 1.6, "higher_paths_tops_eV": [0.8, 1.07]}, "structures": {"about": "Cartesian positions in Å, from r²SCAN+rVV10, of the guest and of 24 of the sheet's atoms about its way.", "cell": [[13.645, 0.0, 0.0], [-6.822, 11.817, 0.0], [0.0, 0.0, 17.0]], "empty": ["Ti -1.99 1.11 -0.25", "S -1.68 -0.97 -1.39", "Ti -3.43 4.00 0.07", "S -1.72 2.87 1.35", "S -3.55 2.06 -1.51", "Ti -0.02 -2.27 -0.25", "S 1.62 -2.92 1.35", "S 0.01 -4.10 -1.51", "Ti 2.00 1.15 -0.21", "S 3.35 0.04 1.37", "S 1.65 -0.95 -1.35", "Ti 0.01 3.92 -0.02", "S 1.71 2.89 1.37", "S 0.00 1.90 -1.35", "S -1.72 4.93 -1.38", "Ti 3.41 -1.94 -0.01", "S 3.56 2.05 -1.51", "Ti -5.21 0.97 0.05", "S -3.34 0.03 1.36", "S -5.14 -0.99 -1.39", "Ti -1.76 -4.99 0.05", "Ti -3.42 -1.97 0.00", "S -1.64 -2.91 1.36", "S -3.42 -3.96 -1.38"], "landing_from_above": ["W 1.16 1.65 1.59", "Ti -1.81 1.00 -0.36", "S -1.70 -0.99 -1.52", "Ti -3.62 4.10 -0.06", "S -1.08 2.15 1.68", "S -3.51 2.04 -1.44", "Ti -0.01 -2.29 -0.35", "S 1.58 -2.86 1.31", "S -0.02 -4.13 -1.57", "Ti 1.79 1.07 -0.75", "S 3.03 0.16 1.22", "S 1.65 -1.11 -1.63", "Ti 0.24 3.79 0.19", "S 2.07 3.59 2.10", "S -0.12 2.08 -1.67", "S -1.65 4.82 -1.14", "Ti 3.35 -2.01 -0.06", "S 3.62 2.20 -1.55", "Ti -5.15 0.97 0.07", "S -3.33 0.01 1.28", "S -5.18 -0.97 -1.40", "Ti -1.78 -4.99 0.05", "Ti -3.47 -1.99 -0.08", "S -1.63 -2.85 1.27", "S -3.48 -3.99 -1.40"], "landing_from_below": ["W 0.01 0.01 -1.92", "Ti -1.86 1.08 -0.26", "S -1.92 -1.11 -1.63", "Ti -3.43 3.99 0.06", "S -1.68 2.84 1.34", "S -3.51 2.03 -1.51", "Ti 0.00 -2.15 -0.28", "S 1.61 -2.88 1.33", "S 0.00 -4.05 -1.52", "Ti 1.85 1.08 -0.26", "S 3.30 0.04 1.33", "S 1.93 -1.12 -1.63", "Ti 0.00 4.03 0.08", "S 1.68 2.84 1.34", "S 0.00 2.24 -1.64", "S -1.72 4.98 -1.35", "Ti 3.49 -2.03 0.08", "S 3.50 2.02 -1.51", "Ti -5.16 0.98 0.07", "S -3.30 0.04 1.33", "S -5.16 -1.00 -1.35", "Ti -1.73 -4.96 0.06", "Ti -3.48 -2.02 0.07", "S -1.61 -2.88 1.33", "S -3.45 -3.98 -1.35"], "deepest_minimum": ["W 0.50 -1.80 -0.22", "Ti -1.94 1.02 0.26", "S -1.17 -0.35 -1.63", "Ti -3.45 4.07 0.03", "S -1.63 2.98 1.43", "S -3.33 1.99 -1.33", "Ti -1.67 -2.56 -1.61", "S 1.82 -2.90 1.41", "S 0.20 -3.86 -1.68", "Ti 2.04 0.86 0.10", "S 3.57 -0.02 1.46", "S 2.06 -0.83 -1.63", "Ti 0.04 4.27 0.24", "S 1.71 2.92 1.33", "S 0.12 0.07 1.25", "S -1.62 4.91 -1.32", "Ti 3.49 -1.97 -0.07", "S 3.47 1.99 -1.48", "Ti -5.16 1.06 0.01", "S -3.48 -0.03 1.54", "S -5.08 -0.94 -1.39", "Ti -1.76 -5.12 -0.08", "Ti -3.78 -1.98 0.19", "S -1.56 -2.77 0.77", "S -3.54 -3.90 -1.49"], "top_of_the_path": ["W -0.79 -0.32 -1.20", "Ti -1.98 1.66 0.05", "S -2.19 -1.41 -2.45", "Ti -3.51 4.15 0.11", "S -1.69 3.25 1.63", "S -3.51 2.22 -1.51", "Ti 0.08 -2.45 0.17", "S 1.79 -2.98 1.61", "S 0.04 -4.09 -1.36", "Ti 1.98 1.19 -0.06", "S 3.37 0.04 1.43", "S 1.47 -0.95 -1.20", "Ti 0.02 4.05 0.14", "S 1.71 2.93 1.47", "S -0.03 1.96 -1.29", "S -1.70 4.99 -1.32", "Ti 3.50 -2.03 0.18", "S 3.50 2.02 -1.45", "Ti -5.15 1.02 -0.12", "S -3.02 -0.15 0.89", "S -5.21 -0.97 -1.55", "Ti -1.73 -5.07 0.04", "Ti -3.47 -2.16 -0.33", "S -1.82 -3.00 1.32", "S -3.39 -4.16 -1.53"]}, "notes_on_the_results": {"doubts": ["Another proposed path gave no reliable top, and could be lower."]}, "run_times": ["relaxation with r²SCAN+rVV10 in our DFT code (3 atoms): 6 s on 8 vCPUs (AMD EPYC).", "starting structures, relaxed by the learned potential PET-MAD-S 1.6 (47 atoms): 35 s on 4 vCPUs (AMD EPYC).", "r²SCAN+rVV10 relaxations in our DFT code, with searches for lower electronic states, 34 runs (47 to 48 atoms): 149 to 1,071 s each on 16 vCPUs (AMD EPYC, Intel Xeon).", "a search for resting places and paths, by the learned potential PET-MAD-S 1.6 (48 atoms): 1,465 s on 8 vCPUs (AMD EPYC).", "r²SCAN+rVV10 climbing elastic band in our DFT code, with a search for lower electronic states at its top, 14 runs (48 atoms): 1,054 to 4,698 s each on 16 vCPUs (AMD EPYC, Intel Xeon).", "single points in our DFT code, with searches for lower electronic states, by r²SCAN+rVV10, rev-vdW-DF2, RPBE, 6 runs (1 to 48 atoms): 38 to 782 s each on 16 vCPUs (AMD EPYC, Intel Xeon).", "HSE06+rVV10 single point in our DFT code, started from r²SCAN+rVV10's, with searches for lower electronic states, 5 runs (1 to 48 atoms): 13 to 85 s each on one H200.", "HSE06+rVV10 single point in our DFT code, started from r²SCAN+rVV10's, with searches for lower electronic states (48 atoms): 46 s on one H100.", "single points in our DFT code, with searches for lower electronic states, by r²SCAN+rVV10 (47 atoms): 228 s on 16 vCPUs (AMD EPYC).", "r²SCAN+rVV10 relaxation of the solid metal in our DFT code (1 atoms): 12 s on 8 vCPUs (AMD EPYC)."]}